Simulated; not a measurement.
{"formula": "Ta2PdTe5", "space_group": "Cmcm", "property": "optical response and colour of a metal", "method": {"name": "r²SCAN+rVV10", "program": "dft", "known_error": "In our tests on 21 metals, its reflectance near 633 nm missed the measured one by 4 percentage points in the median, but by 19 to 28 in copper, TiN and AuAl₂, and in an earlier test by 38 in VN."}, "notes": ["The spectrum is that of independent particles, without local fields or spin–orbit coupling. The free electrons' damping isn't calculated, but taken as 0.1 eV. The transitions between bands are smeared by 0.1 eV, and their lifetimes, which would smooth peaks and dips, are left out.", "A reflectance is a flat surface's at normal incidence, and the colour is that of its mirror reflection in daylight. They and ε are means over polarisations. The film is free-standing and has that mean ε, and the sunlight is AM1.5G. The sphere is far smaller than the wavelength, and a value for a range is a mean over photon energy.", "Local fields would change ε most for light polarised perpendicular to its layers."], "caution": "Some of these results are doubtful; see the notes after them.", "values": {"unscreened_plasma_energy_of_free_electrons_eV": null, "polarisation_of_plasmon_and_onset": "none, as they are those of the mean ε", "lowest_plasmon_eV": null, "interband_onset_eV": null, "reflectance_percent": {"450 nm": 40, "550 nm": 41, "633 nm": 38, "650 nm": 38}, "permittivity_at_633_nm": {"ε1": 9.5, "ε2": 11}, "interband_ε2": {"0.5 eV": 18, "0.75 eV": 17, "1 eV": 11, "1.25 eV": 12, "1.5 eV": 12, "2 eV": 11, "3 eV": 9.7, "5 eV": 8.5}, "colour_CIELAB": {"L*": 70, "a*": -2, "b*": 0, "C*": 2}, "sunlight_absorbed_by_an_opaque_piece_percent": 59, "daylight_through_a_10_nm_film_percent": 33, "width_of_hyperbolic_range_eV": 0.0, "absorption_of_a_small_sphere_in_water_um2_per_um3": {"400 to 700 nm": 13, "700 to 1350 nm": 4.9}, "mean_interband_ε2_from_800_to_2500_nm": 14}, "structure": {"cell": {"a": 3.714, "b": 14.158, "c": 16.82}, "sites": [["Pd", "4c", 0, 0.1875, 0.25], ["Ta", "8f", 0, 0.2899, 0.6146], ["Te", "4c", 0, 0.8235, 0.25], ["Te", "8f", 0, 0.067, 0.1296], ["Te", "8f", 0, 0.3423, 0.0508]], "relaxed_in": "r²SCAN+rVV10", "starting_structure": "a guess, made by putting other elements into another crystal's structure, and relaxing or resizing it with learned potentials"}, "ground_state": {"method": "r²SCAN+rVV10", "program": "dft", "energy_above_hull_meV_per_atom": 5, "magnetic_order": "none"}, "notes_on_the_results": {"notes": ["In this method it is a semimetal, whose few free carriers depend on how the Fermi level is smeared. Their plasma energy comes out about 0.8 eV (1.3 along a, 0.5 along b and 0.6 along c), which is too rough to count as a value, and the plasmon gets none either.", "Up to 8 eV, the mean ε₂ of the transitions between bands has a local peak of 11 at 4.5 eV. It is already over 1 at 0.3 eV, the lowest energy that is looked at, so no onset is given.", "At 633 nm, by axis, ε is 4.5 + 10i along a, 10 + 5.3i along b and 14 + 18i along c. Depending on the polarisation, it reflects 37% along a, 31% along b and 47% along c, a contrast of 16 points.", "The absorption of a small sphere of it in water has no strong, clear peak between 0.5 and 5 eV, but rises to 44 μm² per μm³ by 5 eV. The sphere's plasmon needs ε₁ near −3.5 and a small ε₂.", "From 5.71 eV to 6.10 eV, ε₁ is negative for one polarisation and positive for another, and that is the widest of several such stretches. But to count as hyperbolic it has to be larger in size than ε₂ in both, and no such range is 0.05 eV wide. Within that stretch it comes nearest at 5.90 eV, where ε is −0.72 + 7.7i along a, 1.1 + 11i along b and −0.75 + 7.8i along c.", "The remaining notes are on the crystal's structure and ground state.", "The ground state's bands, in r²SCAN+rVV10, touch or overlap only slightly, and that functional can close a real gap.", "Spin–orbit coupling takes the ground state's density of states at the Fermi level from 0.13 to 0.16 per eV per atom."]}, "run_times": {"this_property": ["r²SCAN+rVV10 single point with independent-particle optics (16 atoms, 160 k-points, 276 bands, k·p interpolation between the k-points): 1.7 min on 16 vCPUs (AMD EPYC)."]}}